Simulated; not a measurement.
{"material": "amorphous Be₂Y₂O₅ on monolayer WSe₂", "family": "amorphous insulators on monolayer channels", "design": {"channel": "WSe2", "host": "Be", "guest": "Y", "share": 0.5, "nitrogen": 0}, "what": "one periodic stack of amorphous Be₂Y₂O₅ and monolayer WSe₂, with two interfaces", "formula": "Be30W12Y30H8O79Se24", "method": "A stack is periodic, with one perfect trigonal prismatic sheet of 12 formula units between the two faces of a film of the insulator. The film was melted and quenched alone by the learned potential PET-MAD, with every mass set to 25 u, and four hydrogens on each face, which extra anions balance (two H₂O in an oxide). Restraints kept it within 21 Å, the anions apart, and each hydrogen on an anion near its face. That potential, with D3's dispersion, laid the sheet on the film and set the stack's height. Then r²SCAN+rVV10 relaxed its atoms for up to about eight steps at Γ, and r²SCAN at one other k-point lined up the sheet and the film's middle by the potentials at their atoms. The insulator's edges are medians over 6 cells of the glass alone, which PET-MAD quenched and r²SCAN relaxed. They are from PBE0 with 1/ε∞ of exact exchange, in one snapshot of PET-MAD's zero-point and 300 K vibrations. The sheet is cut from the 2H crystal, as r²SCAN+rVV10 relaxes that. Its edges are the free sheet's in HSE06, each moved as spin–orbit coupling moves r²SCAN's. The code is our DFT code, but for the crystal, the spin–orbit shifts and the glass's ε∞, which are VASP's.", "check_against_measurements": {"summary": "This method failed its check, against 20 barriers for holes by photoemission on MoS₂ and WS₂ of one or more layers. A change of insulator was 1.31 eV off (root mean square), where 0.5 was allowed and predicting no change gives 1.28. The values were 1.0 eV off, and the worst, one each of TiO₂ and ZnO, 2.5 eV. Three changes of channel on silica were 0.95 eV off, against 0.57. Six conduction edges by internal photoemission were from 0.4 eV too low to 1.4 eV too high. These figures are from before hydrogen was tethered to the anions in the melt. The channel's gap, which the barrier for electrons subtracts, is unchecked, as are the density, the permittivity and the bonds.", "properties": {}}, "caveats": ["The barriers rest on the dipoles of the film's faces, which the potential and the assumed amount of hydrogen set, and the standard errors leave that out. The potential feels no long-range field, and nothing keeps a film unpolarised. So a stack's barriers are for the film's middle, between faces whose own can differ by 2 eV. An insulator that is grown on a sheet may meet it quite differently, and its screening of the sheet's gap isn't included.", "A stack has a gap if r²SCAN gives it over 0.3 eV at its one k-point. The others are averaged in, and the mean is unsound if they are the majority.", "By our own rule, a cell is partly crystallised if its cations' strongest Bragg peak is over half a perfect crystal's. Glassy ones have 0.15 to 0.4 of it, and some lie between.", "The hybrid's gaps of these glasses can miss those of real films by about 2 eV either way. Silica's is 9.9 eV against a measured 8.9 (Afanas'ev and Stesmans, 2000).", "The quick quench leaves defects in some films, such as molecules of water, or silicon with under four anions."], "this_stack": {"electron_barrier_ev": 2.869, "hole_barrier_ev": 1.948, "r2scan_gap_at_one_k_point_ev": 2.257}, "mean_of_all_stacks": {"electron_barrier_ev": 2.853, "hole_barrier_ev": 1.963, "percent_with_a_gap": 100.0}, "partly_crystallised": false, "strongest_bragg_peak_of_the_cations": 0.154, "closest_pair_across_without_hydrogen": {"atoms": "Se–O", "angstrom": 3.15}, "hydrogens_on_no_anion": 0, "oxygens_with_two_or_more_hydrogens": 0, "quench_ps": 14.4, "structure_from_learned_potential": {"lattice_angstrom": [[11.424, 0.0, 0.0], [-5.712, 9.894, 0.0], [0.0, 0.0, 24.618]], "sites_fractional": [["W", 0.1504, 0.6642, 0.0623], ["Se", 0.8184, 0.3317, 0.9963], ["Se", 0.8185, 0.3334, 0.132], ["W", 0.3176, 0.0001, 0.0633], ["Se", 0.9832, 0.6651, 0.9955], ["Se", 0.9847, 0.6651, 0.1301], ["W", 0.1536, 0.1669, 0.0652], ["Se", 0.8172, 0.8326, 0.9968], ["Se", 0.8182, 0.8317, 0.1322], ["W", 0.3185, 0.4992, 0.0638], ["Se", 0.9847, 0.1641, 0.9995], ["Se", 0.9845, 0.1659, 0.1322], ["W", 0.4848, 0.8318, 0.0627], ["Se", 0.1513, 0.497, 0.9957], ["Se", 0.1523, 0.5007, 0.1311], ["W", 0.4849, 0.3346, 0.0648], ["Se", 0.151, 0.0006, 0.9965], ["Se", 0.151, 0.9978, 0.1314], ["W", 0.6506, 0.6653, 0.0644], ["Se", 0.3183, 0.3321, 0.9967], ["Se", 0.3188, 0.3343, 0.1326], ["W", 0.8162, 0.9976, 0.0651], ["Se", 0.485, 0.6647, 0.9959], ["Se", 0.4839, 0.6666, 0.1315], ["W", 0.6525, 0.1669, 0.064], ["Se", 0.3181, 0.8336, 0.9951], ["Se", 0.3167, 0.8313, 0.1285], ["W", 0.8172, 0.4982, 0.0636], ["Se", 0.4852, 0.1685, 0.9977], ["Se", 0.4855, 0.1662, 0.131], ["W", 0.9843, 0.8323, 0.0638], ["Se", 0.6507, 0.4991, 0.9965], ["Se", 0.6527, 0.5002, 0.1322], ["W", 0.985, 0.3336, 0.0647], ["Se", 0.6527, 0.0005, 0.9959], ["Se", 0.6485, 0.9982, 0.1314], ["Be", 0.9586, 0.2851, 0.3598], ["Be", 0.5403, 0.5422, 0.6112], ["O", 0.055, 0.5682, 0.2425], ["O", 0.576, 0.7804, 0.516], ["O", 0.8352, 0.6722, 0.7798], ["O", 0.5691, 0.9555, 0.4493], ["O", 0.4277, 0.5254, 0.5654], ["Y", 0.262, 0.7908, 0.5659], ["O", 0.6618, 0.2022, 0.4916], ["O", 0.7654, 0.7035, 0.2967], ["Y", 0.9736, 0.8547, 0.4808], ["O", 0.0956, 0.2306, 0.7704], ["O", 0.0005, 0.073, 0.4412], ["O", 0.2245, 0.1188, 0.8216], ["O", 0.1134, 0.3306, 0.4903], ["Y", 0.7768, 0.3472, 0.4216], ["Y", 0.1617, 0.1668, 0.3819], ["O", 0.1634, 0.8302, 0.7788], ["O", 0.8464, 0.2016, 0.4002], ["Y", 0.6707, 0.0465, 0.8475], ["Y", 0.2517, 0.4991, 0.6168], ["O", 0.4822, 0.1411, 0.7579], ["O", 0.0315, 0.9702, 0.6553], ["Be", 0.9061, 0.3461, 0.6183], ["Be", 0.6146, 0.6469, 0.2883], ["O", 0.5764, 0.3197, 0.3829], ["O", 0.598, 0.6195, 0.7412], ["O", 0.4678, 0.9556, 0.5335], ["O", 0.9036, 0.729, 0.5538], ["O", 0.4158, 0.9262, 0.3601], ["O", 0.7291, 0.4022, 0.2677], ["O", 0.5261, 0.7097, 0.275], ["Be", 0.8446, 0.5527, 0.6778], ["O", 0.9635, 0.9903, 0.5493], ["Y", 0.8953, 0.6061, 0.2859], ["Be", 0.0261, 0.5817, 0.6518], ["O", 0.639, 0.9054, 0.7516], ["O", 0.0649, 0.5255, 0.4095], ["Be", 0.8789, 0.0574, 0.5599], ["Y", 0.9952, 0.3469, 0.8096], ["O", 0.7816, 0.2113, 0.7913], ["Be", 0.5348, 0.8849, 0.5051], ["O", 0.1948, 0.2657, 0.639], ["Y", 0.0133, 0.8318, 0.7206], ["O", 0.813, 0.024, 0.6183], ["O", 0.1135, 0.3276, 0.364], ["O", 0.4612, 0.4466, 0.6653], ["O", 0.0089, 0.6808, 0.46], ["O", 0.6322, 0.8996, 0.3604], ["Be", 0.7651, 0.1329, 0.6314], ["Be", 0.7229, 0.595, 0.7303], ["Y", 0.0107, 0.0442, 0.8414], ["Y", 0.5269, 0.2582, 0.2964], ["O", 0.8273, 0.6857, 0.675], ["O", 0.2899, 0.9661, 0.6101], ["O", 0.6159, 0.0647, 0.6555], ["Y", 0.4793, 0.4044, 0.5102], ["O", 0.17, 0.6442, 0.6367], ["Be", 0.7755, 0.299, 0.2866], ["Y", 0.8139, 0.5169, 0.5449], ["O", 0.7783, 0.0015, 0.2515], ["Y", 0.8353, 0.8224, 0.6108], ["Be", 0.4352, 0.2181, 0.4088], ["Y", 0.513, 0.1273, 0.5898], ["O", 0.388, 0.1975, 0.5432], ["Y", 0.9045, 0.9039, 0.2678], ["O", 0.6216, 0.4646, 0.5934], ["O", 0.8999, 0.4522, 0.8636], ["O", 0.3279, 0.5969, 0.3558], ["O", 0.8892, 0.486, 0.6269], ["O", 0.5178, 0.5199, 0.3243], ["Y", 0.2202, 0.6755, 0.7296], ["O", 0.4236, 0.0854, 0.4467], ["Be", 0.5349, 0.0652, 0.4774], ["Y", 0.3462, 0.0115, 0.8178], ["O", 0.879, 0.2497, 0.6749], ["O", 0.4048, 0.8542, 0.7189], ["Be", 0.0565, 0.4154, 0.5258], ["Be", 0.5824, 0.4, 0.6564], ["O", 0.336, 0.1178, 0.2507], ["Be", 0.384, 0.0206, 0.3898], ["O", 0.7023, 0.4497, 0.705], ["Be", 0.3206, 0.3113, 0.6738], ["Be", 0.7952, 0.2326, 0.5229], ["Y", 0.6597, 0.5605, 0.3946], ["O", 0.009, 0.8438, 0.8718], ["O", 0.9167, 0.3548, 0.3146], ["O", 0.679, 0.4715, 0.4755], ["O", 0.3106, 0.227, 0.7242], ["O", 0.1744, 0.5857, 0.5084], ["O", 0.7841, 0.9401, 0.8579], ["Y", 0.779, 0.9963, 0.4249], ["Y", 0.5497, 0.8494, 0.6647], ["O", 0.9326, 0.9549, 0.7588], ["Y", 0.2009, 0.915, 0.2992], ["Y", 0.5576, 0.9234, 0.284], ["O", 0.3454, 0.5773, 0.7009], ["Y", 0.2487, 0.4979, 0.4365], ["O", 0.0047, 0.2268, 0.8765], ["O", 0.0563, 0.0011, 0.3269], ["O", 0.9142, 0.4096, 0.5006], ["Be", 0.4668, 0.5538, 0.709], ["O", 0.4057, 0.734, 0.596], ["O", 0.4672, 0.904, 0.8241], ["Y", 0.1326, 0.544, 0.3226], ["O", 0.085, 0.7131, 0.3424], ["O", 0.5282, 0.1199, 0.8788], ["Be", 0.4395, 0.6039, 0.3211], ["O", 0.3331, 0.838, 0.2586], ["O", 0.3383, 0.2504, 0.4443], ["O", 0.7689, 0.238, 0.5858], ["Y", 0.9925, 0.6563, 0.8246], ["Be", 0.5052, 0.6923, 0.5691], ["O", 0.6115, 0.7067, 0.6184], ["O", 0.1834, 0.9872, 0.5011], ["Be", 0.4984, 0.8841, 0.7665], ["O", 0.5062, 0.2408, 0.6619], ["Y", 0.6831, 0.233, 0.7182], ["Be", 0.6041, 0.7064, 0.4694], ["Y", 0.1806, 0.0683, 0.5849], ["O", 0.4889, 0.5649, 0.45], ["O", 0.8582, 0.131, 0.5109], ["O", 0.748, 0.773, 0.4427], ["Be", 0.5211, 0.9082, 0.3909], ["O", 0.844, 0.5497, 0.3762], ["O", 0.115, 0.5586, 0.8002], ["O", 0.9964, 0.6174, 0.7086], ["Be", 0.0529, 0.5706, 0.4701], ["Be", 0.4239, 0.1931, 0.7157], ["O", 0.6441, 0.1548, 0.2893], ["Be", 0.0011, 0.6351, 0.3964], ["O", 0.0236, 0.8149, 0.2462], ["O", 0.3353, 0.1082, 0.3586], ["Be", 0.0026, 0.1853, 0.4807], ["Y", 0.9982, 0.1353, 0.6895], ["Be", 0.2215, 0.2056, 0.7745], ["Be", 0.3213, 0.1153, 0.4862], ["O", 0.0428, 0.3859, 0.5886], ["Y", 0.7324, 0.8016, 0.7899], ["H", 0.8135, 0.0977, 0.2504], ["H", 0.3339, 0.1122, 0.2117], ["H", 0.1126, 0.653, 0.2247], ["H", 0.3178, 0.8174, 0.2204], ["H", 0.5472, 0.203, 0.896], ["H", 0.997, 0.2409, 0.9146], ["H", 0.8105, 0.3985, 0.8781], ["H", 0.969, 0.8218, 0.9075]]}, "structure_after_r2scan": {"lattice_angstrom": [[11.424, 0.0, 0.0], [-5.712, 9.894, 0.0], [0.0, 0.0, 24.618]], "sites_fractional": [["W", 0.0925, 0.6238, 0.0615], ["Se", 0.7611, 0.2925, 0.994], ["Se", 0.7612, 0.2923, 0.1303], ["W", 0.2606, 0.9597, 0.0617], ["Se", 0.9263, 0.626, 0.9943], ["Se", 0.927, 0.6253, 0.13], ["W", 0.0957, 0.1266, 0.0627], ["Se", 0.7605, 0.7922, 0.9948], ["Se", 0.7612, 0.7918, 0.1313], ["W", 0.2607, 0.4592, 0.0617], ["Se", 0.9254, 0.1228, 0.9963], ["Se", 0.9281, 0.1265, 0.1301], ["W", 0.428, 0.7921, 0.0614], ["Se", 0.0941, 0.4586, 0.9935], ["Se", 0.0943, 0.4589, 0.1299], ["W", 0.4276, 0.2928, 0.0625], ["Se", 0.0943, 0.9608, 0.9946], ["Se", 0.0955, 0.96, 0.1304], ["W", 0.5945, 0.6256, 0.0627], ["Se", 0.2613, 0.2924, 0.9942], ["Se", 0.2613, 0.2938, 0.1304], ["W", 0.7592, 0.957, 0.0633], ["Se", 0.4285, 0.6254, 0.994], ["Se", 0.4268, 0.6259, 0.13], ["W", 0.5951, 0.1256, 0.0618], ["Se", 0.2602, 0.7921, 0.9937], ["Se", 0.2595, 0.7909, 0.1279], ["W", 0.7604, 0.4586, 0.0622], ["Se", 0.4277, 0.1265, 0.9945], ["Se", 0.4287, 0.1251, 0.1295], ["W", 0.9277, 0.7932, 0.0627], ["Se", 0.5939, 0.459, 0.9946], ["Se", 0.5944, 0.4587, 0.1307], ["W", 0.9279, 0.2934, 0.0621], ["Se", 0.5955, 0.9592, 0.994], ["Se", 0.5924, 0.9581, 0.1303], ["Be", 0.9711, 0.2968, 0.36], ["Be", 0.5547, 0.5479, 0.6116], ["O", 0.0703, 0.5884, 0.2402], ["O", 0.591, 0.7867, 0.5172], ["O", 0.8462, 0.6784, 0.7803], ["O", 0.5872, 0.9628, 0.4501], ["O", 0.4425, 0.532, 0.5662], ["Y", 0.2812, 0.8002, 0.5706], ["O", 0.67, 0.2076, 0.4951], ["O", 0.7644, 0.6977, 0.3064], ["Y", 0.9896, 0.8693, 0.4808], ["O", 0.1126, 0.2361, 0.7717], ["O", 0.0198, 0.0918, 0.4442], ["O", 0.2407, 0.1239, 0.8218], ["O", 0.1284, 0.3505, 0.4897], ["Y", 0.7878, 0.3593, 0.4252], ["Y", 0.1781, 0.1821, 0.3841], ["O", 0.1803, 0.8361, 0.7788], ["O", 0.8615, 0.2168, 0.4018], ["Y", 0.6823, 0.0483, 0.8424], ["Y", 0.2663, 0.5053, 0.6186], ["O", 0.4985, 0.1452, 0.7582], ["O", 0.0474, 0.9779, 0.656], ["Be", 0.9236, 0.3563, 0.6194], ["Be", 0.6173, 0.6448, 0.2908], ["O", 0.5874, 0.3253, 0.3829], ["O", 0.6135, 0.6342, 0.7403], ["O", 0.4821, 0.9612, 0.5341], ["O", 0.9232, 0.7355, 0.553], ["O", 0.4396, 0.9329, 0.3607], ["O", 0.7385, 0.4119, 0.2686], ["O", 0.5397, 0.7183, 0.276], ["Be", 0.8594, 0.5593, 0.6806], ["O", 0.9763, 0.9978, 0.5507], ["Y", 0.9043, 0.6166, 0.2846], ["Be", 0.0418, 0.5884, 0.6564], ["O", 0.6587, 0.9205, 0.7565], ["O", 0.0907, 0.5508, 0.4085], ["Be", 0.8909, 0.0639, 0.5613], ["Y", 0.0146, 0.3545, 0.8118], ["O", 0.8012, 0.2226, 0.7914], ["Be", 0.5506, 0.8916, 0.506], ["O", 0.2094, 0.2735, 0.6398], ["Y", 0.0294, 0.841, 0.7219], ["O", 0.8241, 0.0286, 0.6199], ["O", 0.1265, 0.3401, 0.365], ["O", 0.4768, 0.4532, 0.6661], ["O", 0.04, 0.7146, 0.4528], ["O", 0.665, 0.9226, 0.3583], ["Be", 0.7813, 0.1423, 0.6329], ["Be", 0.7366, 0.6054, 0.7303], ["Y", 0.0286, 0.0539, 0.8416], ["Y", 0.5347, 0.2655, 0.2966], ["O", 0.8465, 0.6944, 0.6759], ["O", 0.3078, 0.9784, 0.6112], ["O", 0.6329, 0.0742, 0.6571], ["Y", 0.4954, 0.4133, 0.5096], ["O", 0.1861, 0.6527, 0.6409], ["Be", 0.7859, 0.3087, 0.2866], ["Y", 0.8269, 0.5208, 0.5479], ["O", 0.7783, 0.0019, 0.2445], ["Y", 0.853, 0.8277, 0.6105], ["Be", 0.4474, 0.2201, 0.4088], ["Y", 0.5322, 0.1386, 0.5893], ["O", 0.4056, 0.2077, 0.5433], ["Y", 0.8876, 0.9065, 0.2829], ["O", 0.6362, 0.4704, 0.5941], ["O", 0.9093, 0.4548, 0.8626], ["O", 0.3372, 0.6092, 0.3537], ["O", 0.9053, 0.4951, 0.6303], ["O", 0.5155, 0.5184, 0.3243], ["Y", 0.2383, 0.6804, 0.7327], ["O", 0.4364, 0.0891, 0.4464], ["Be", 0.5469, 0.0699, 0.4785], ["Y", 0.3608, 0.0164, 0.8183], ["O", 0.8985, 0.2584, 0.6752], ["O", 0.4248, 0.8539, 0.7174], ["Be", 0.0655, 0.4315, 0.5247], ["Be", 0.5968, 0.4072, 0.6575], ["O", 0.3306, 0.1486, 0.2542], ["Be", 0.3965, 0.0208, 0.3895], ["O", 0.715, 0.4591, 0.7065], ["Be", 0.3355, 0.3187, 0.6749], ["Be", 0.8096, 0.2449, 0.5248], ["Y", 0.6723, 0.569, 0.393], ["O", 0.0162, 0.8462, 0.8691], ["O", 0.9296, 0.3643, 0.3134], ["O", 0.6974, 0.4827, 0.4757], ["O", 0.3261, 0.2315, 0.7243], ["O", 0.1907, 0.6106, 0.5077], ["O", 0.8024, 0.9521, 0.8598], ["Y", 0.7999, 0.0122, 0.4278], ["Y", 0.5775, 0.8624, 0.6653], ["O", 0.9462, 0.9616, 0.7594], ["Y", 0.1978, 0.9335, 0.2968], ["Y", 0.5662, 0.9357, 0.2839], ["O", 0.3494, 0.5684, 0.7042], ["Y", 0.2644, 0.5135, 0.435], ["O", 0.0366, 0.2404, 0.879], ["O", 0.0574, 0.0079, 0.3346], ["O", 0.9175, 0.408, 0.5034], ["Be", 0.4789, 0.5582, 0.7101], ["O", 0.4242, 0.7414, 0.5996], ["O", 0.4733, 0.9021, 0.8238], ["Y", 0.1421, 0.5546, 0.3209], ["O", 0.0954, 0.7272, 0.3377], ["O", 0.5466, 0.1249, 0.8792], ["Be", 0.4455, 0.6093, 0.3197], ["O", 0.3518, 0.8835, 0.2542], ["O", 0.3545, 0.2578, 0.4444], ["O", 0.7836, 0.2487, 0.5883], ["Y", 0.0051, 0.6582, 0.8224], ["Be", 0.5214, 0.6993, 0.5706], ["O", 0.6294, 0.7123, 0.6189], ["O", 0.1982, 0.0009, 0.502], ["Be", 0.5116, 0.8866, 0.7669], ["O", 0.5243, 0.2486, 0.6626], ["Y", 0.701, 0.2438, 0.7186], ["Be", 0.6204, 0.7166, 0.4692], ["Y", 0.1979, 0.0785, 0.5858], ["O", 0.5052, 0.5753, 0.449], ["O", 0.8741, 0.1428, 0.5133], ["O", 0.7643, 0.7858, 0.4423], ["Be", 0.5494, 0.9221, 0.3905], ["O", 0.8588, 0.5577, 0.3761], ["O", 0.1339, 0.5655, 0.8038], ["O", 0.0088, 0.6194, 0.714], ["Be", 0.101, 0.6242, 0.4636], ["Be", 0.4395, 0.1969, 0.7156], ["O", 0.6546, 0.1642, 0.2869], ["Be", 0.0151, 0.6531, 0.3925], ["O", 0.0101, 0.8322, 0.2487], ["O", 0.3464, 0.1085, 0.3587], ["Be", 0.0188, 0.2033, 0.4829], ["Y", 0.0145, 0.142, 0.6908], ["Be", 0.2387, 0.2117, 0.775], ["Be", 0.3373, 0.1244, 0.4869], ["O", 0.0601, 0.4026, 0.588], ["Y", 0.7495, 0.8085, 0.7929], ["H", 0.8173, 0.0978, 0.239], ["H", 0.3154, 0.1605, 0.2167], ["H", 0.1328, 0.672, 0.2225], ["H", 0.3405, 0.8762, 0.2153], ["H", 0.5718, 0.214, 0.8919], ["H", 0.008, 0.2433, 0.9154], ["H", 0.8145, 0.3955, 0.8691], ["H", 0.9641, 0.8188, 0.9022]]}, "definitions": "The barrier for holes is the channel's valence edge less the insulator's, and that for electrons is the insulator's conduction edge less the channel's. By our own rule, the glass's valence edge passes over one filled level for every 20 anions, which in oxides usually puts it 0.2 to 0.7 eV under the highest, and with nitrogen can put it further. Its conduction edge passes over up to as many empty levels that are spread over fewer than ten atoms.", "run_times": ["r²SCAN and HSE06 on the channel in our DFT code, 2 runs (3 to 12 atoms): 24 to 45 s each on 16 vCPUs (AMD EPYC, Intel Xeon).", "melt, quench and vibrations of the glass with PET-MAD, 6 runs (117 atoms): 1,626 to 2,444 s each on 4 vCPUs (AMD EPYC).", "r²SCAN relaxation of the glass in our DFT code, 6 runs (117 atoms): 111 to 686 s each on 16 vCPUs (AMD EPYC, Intel Xeon).", "levels of the glass in our DFT code, once with HSE06 and twice with dielectric-dependent PBE0, 6 runs (117 atoms): 167 to 436 s each on 16 vCPUs (AMD EPYC, Intel Xeon).", "melt and quench of the film with PET-MAD, 16 runs (147 atoms): 973 to 2,232 s each on 4 vCPUs (AMD EPYC, Intel Xeon).", "relaxation of the sheet on the film with PET-MAD and D3, 16 runs (183 atoms): 476 to 751 s each on 4 vCPUs (AMD EPYC).", "r²SCAN+rVV10 relaxation of the stack in our DFT code, 16 runs (183 atoms): 81 to 248 s each on 16 vCPUs (AMD EPYC, Intel Xeon)."]}